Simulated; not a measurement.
{"formula": "C17H15BrN2O2", "space_group": "P-1", "property": "relaxed structure and formation energy", "method": {"name": "r²SCAN+rVV10", "program": "dft", "known_error": "On molecular and organic crystals with hydrogen in our tests, none with a Hubbard U, it put 14 formation energies 0.1 eV per atom below their measured enthalpies, and made volumes 5% too small, on average. Its competing phases and elements may have used any of our builds. Put on one zero, their energies agreed within 0.13 meV per atom in nine of ten, but about one magnetic run in fifty ended in another state."}, "notes": ["The hull is built from a list of measured and predicted phases of these elements, in the same method. Most of those were relaxed by a learned potential and then loosely by DFT, which in a few left the potential's cell as it was.", "The formation energy leaves out zero-point energy, which matters with so much hydrogen.", "The cohesive energy is relative to free atoms, and not to free molecules.", "An organic compound can lie far above the hull and still keep, since its bonds change only over high barriers.", "The groups are judged by their atoms' distances, and leave out bonds to metals.", "A label such as C1 counts that element's sites, in the structure's order.", "The formation energy is relative to graphite, H₂ molecules, O₂ molecules, N₂ molecules and solid Br₂.", "Our list of phases has no other structure of this formula, so none was compared.", "In a crystal of molecules, the gap in r²SCAN+rVV10 was typically 35 to 45% narrower than by G₀W₀ in our tests."], "values": {"formation_energy_eV_per_atom": -0.102, "energy_above_hull_meV_per_atom": 244, "cohesive_energy_eV_per_atom": 5.04, "band_gap_eV": 2.98, "gap_is_direct": true, "least_direct_gap_eV": 2.98, "density_g_per_cm3": 1.61, "volume_Å3_per_atom": 10.04, "magnetic_order": "none", "covalent_groups_of_non_metals_per_formula_unit": {"C17H15BrN2O2": 1}, "dimensions_of_bonding": 0, "is_polar": false, "nearest_neighbours_Å": {"C–H": 1.08, "C–O": 1.22, "C–N": 1.27, "C–C": 1.39, "C–Br": 1.9}, "neighbours": {"C1": "2 C at 1.39 Å (122° apart) and 1 Br at 1.90 Å", "C2, C3, C4, C5, C7, C10, C12, C14 and C17": "1 H at 1.08 to 1.09 Å and 2 C at 1.39 to 1.40 Å (C–C–C 119 to 121°)", "C6": "3 C (1 at 1.39, 1 at 1.40 and 1 at 1.48 Å)", "C8": "2 H at 1.09 Å (111° apart), 1 O at 1.45 Å and 1 C at 1.52 Å (O–C–C 104°)", "C9": "1 O at 1.22 Å, 1 N at 1.38 Å and 1 C at 1.48 Å", "C11": "2 C at 1.40 Å and 1 N at 1.40 Å", "C13": "3 H at 1.09 Å and 1 C at 1.52 Å", "C15": "2 N at 1.27 and 1.39 Å and 1 O at 1.35 Å", "C16": "1 H at 1.09 Å, 1 N at 1.48 Å and 2 C at 1.52 Å", "H1, H2, H3, H4, H5, H6, H7, H8, H9, H10, H11, H12, H13, H14 and H15": "1 C at 1.08 to 1.09 Å", "O1": "1 C at 1.22 Å", "O2": "2 C at 1.35 and 1.45 Å (109° apart)", "N1": "2 C at 1.27 and 1.40 Å (121° apart)", "N2": "3 C (1 at 1.38, 1 at 1.39 and 1 at 1.48 Å)", "Br": "1 C at 1.90 Å"}, "lowest_mixture_of_other_formulas": [{"formula": "C", "share_of_atoms": 0.432}, {"formula": "NH3·H2O", "space_group": "Pbca", "share_of_atoms": 0.189, "formation_energy_eV_per_atom": -0.675}, {"formula": "NH4Br", "space_group": "P-43m", "share_of_atoms": 0.162, "formation_energy_eV_per_atom": -0.6, "structure_is_from": "the Materials Project"}, {"formula": "CH4", "space_group": "I-43m", "share_of_atoms": 0.135, "formation_energy_eV_per_atom": -0.258, "structure_is_from": "the Materials Project"}, {"formula": "H2O", "space_group": "R-3", "share_of_atoms": 0.081, "formation_energy_eV_per_atom": -1.067, "structure_is_from": "the Materials Project"}], "energy_above_that_mixture_meV_per_atom": 244}, "structure": {"cell": {"a": 5.641, "b": 10.525, "c": 13.668, "alpha": 69.24, "beta": 78.22, "gamma": 87.04}, "sites": [["C", "2i", -0.0182, 0.1311, 0.1043], ["C", "2i", 0.0362, 0.9478, 0.7076], ["C", "2i", 0.1435, 0.8803, 0.7941], ["C", "2i", 0.1494, 0.5179, 0.2607], ["C", "2i", 0.1728, 0.42, 0.213], ["C", "2i", 0.1898, 0.9935, 0.278], ["C", "2i", 0.2087, 0.0753, 0.088], ["C", "2i", 0.2544, 0.3172, 0.5532], ["C", "2i", 0.2999, 0.937, 0.3739], ["C", "2i", 0.3111, 0.0048, 0.1755], ["C", "2i", 0.346, 0.603, 0.2458], ["C", "2i", 0.3902, 0.4074, 0.1479], ["C", "2i", 0.388, 0.7057, 0.585], ["C", "2i", 0.4146, 0.5065, 0.8686], ["C", "2i", 0.4504, 0.7195, 0.3476], ["C", "2i", 0.4359, 0.2222, 0.5184], ["C", "2i", 0.4352, 0.4099, 0.8197], ["H", "2i", -0.0221, 0.5313, 0.3082], ["H", "2i", 0.0186, 0.3548, 0.2255], ["H", "2i", 0.1255, 0.9545, 0.6277], ["H", "2i", 0.0869, 0.2662, 0.605], ["H", "2i", 0.2159, 0.4044, 0.4864], ["H", "2i", 0.2363, 0.7704, 0.5968], ["H", "2i", 0.3188, 0.8344, 0.7831], ["H", "2i", 0.2451, 0.514, 0.9204], ["H", "2i", 0.3047, 0.0877, 0.0079], ["H", "2i", 0.3194, 0.6113, 0.5838], ["H", "2i", 0.2826, 0.3433, 0.8329], ["H", "2i", 0.3505, 0.1348, 0.5139], ["H", "2i", 0.4062, 0.3332, 0.1086], ["H", "2i", 0.4883, 0.9614, 0.1634], ["H", "2i", 0.4802, 0.6801, 0.6521], ["O", "2i", 0.2734, 0.9946, 0.4389], ["O", "2i", 0.3779, 0.3684, 0.6157], ["N", "2i", 0.3102, 0.7052, 0.2905], ["N", "2i", 0.441, 0.8229, 0.3898], ["Br", "2i", 0.1575, 0.7719, 0.0154]], "relaxed_in": "r²SCAN+rVV10", "before_relaxation": {"source": "a measured one from the Crystallography Open Database", "space_group": "P-1", "cell": {"a": 5.867, "b": 10.638, "c": 13.982, "alpha": 69.44, "beta": 78.09, "gamma": 86.28}, "sites": [["C", "2i", 0.0018, 0.1316, 0.1057], ["C", "2i", 0.0226, 0.9453, 0.7104], ["C", "2i", 0.1216, 0.8797, 0.7959], ["C", "2i", 0.1548, 0.5252, 0.2612], ["C", "2i", 0.1798, 0.4291, 0.215], ["C", "2i", 0.1975, 0.9984, 0.2764], ["C", "2i", 0.2226, 0.0781, 0.091], ["C", "2i", 0.2741, 0.3151, 0.5574], ["C", "2i", 0.3003, 0.941, 0.3723], ["C", "2i", 0.3192, 0.0104, 0.1781], ["C", "2i", 0.3398, 0.6093, 0.2465], ["C", "2i", 0.3846, 0.4146, 0.1528], ["C", "2i", 0.3888, 0.7086, 0.5796], ["C", "2i", 0.4314, 0.5007, 0.8641], ["C", "2i", 0.4389, 0.7234, 0.3471], ["C", "2i", 0.448, 0.222, 0.5214], ["C", "2i", 0.452, 0.4056, 0.817], ["H", "2i", 0.013, 0.5339, 0.3026], ["H", "2i", 0.0546, 0.3728, 0.2263], ["H", "2i", 0.1027, 0.952, 0.644], ["H", "2i", 0.1319, 0.2671, 0.599], ["H", "2i", 0.2361, 0.3885, 0.4984], ["H", "2i", 0.2684, 0.7694, 0.5926], ["H", "2i", 0.2698, 0.8434, 0.7876], ["H", "2i", 0.2921, 0.508, 0.9078], ["H", "2i", 0.3044, 0.0872, 0.0245], ["H", "2i", 0.32, 0.6317, 0.5753], ["H", "2i", 0.3253, 0.3507, 0.8278], ["H", "2i", 0.3679, 0.1469, 0.5167], ["H", "2i", 0.3999, 0.3488, 0.1224], ["H", "2i", 0.4666, 0.9731, 0.1698], ["H", "2i", 0.4736, 0.6801, 0.6353], ["O", "2i", 0.2774, 0.9995, 0.434], ["O", "2i", 0.3915, 0.3644, 0.6195], ["N", "2i", 0.3051, 0.7102, 0.2919], ["N", "2i", 0.4316, 0.8244, 0.3898], ["Br", "2i", 0.1317, 0.7755, 0.0124]]}}, "measured": ["Measured at 298 K: a = 5.867 Å, b = 10.638 Å, c = 13.982 Å, α = 69.44°, β = 78.09° and γ = 86.28° (Kim et al., Acta Crystallographica E, 2006; COD 2208567). The relaxed volume is 7.1% smaller. In the measured cell, the relaxed fractional coordinates put every atom but H within 0.17 Å of its measured place, and every H within 0.32 Å. A measured place of H is often rough, above all where it was found with X-rays, which hardly see H and put it too near the atom that it is bonded to."], "notes_on_the_results": {"notes": ["DFT reaches this structure both by itself and after a learned potential has taken the relaxation's first steps. No distortion of lower symmetry was looked for, except any that an order of spins or orbitals brings, so the crystal may be unstable against one.", "Its volume ends 7% smaller than in the measured structure from which it began. The calculation leaves out thermal and zero-point expansion.", "The strongest bonds, judged by their lengths, form separate C₁₇H₁₅O₂N₂Br groups, and the shortest contact between those is H–H at 2.16 Å. Between atoms other than H it is C–O at 3.20 Å.", "No moments survive from a start with parallel spins.", "The band gap is direct, at Γ."]}, "run_times": {"relaxation_and_ground_state": ["The learned potential PET-MAD, first guess at the structure, which DFT may not use (74 atoms): 43 s on 4 vCPUs (Intel Xeon).", "r²SCAN+rVV10 single point, 2 runs (74 atoms, 16 k-points, spin-polarised): 17 to 29 s each on 16 vCPUs (AMD EPYC).", "r²SCAN+rVV10 relaxation, 5 runs (74 atoms): from 11 s (16 k-points, 2 steps) to 48 s (16 k-points, 15 steps) on 16 vCPUs (AMD EPYC), summing to 2.3 min.", "r²SCAN+rVV10 single point with band energies, 2 runs (74 atoms, 16 k-points): 10 s (bands at 7 k-points) and 21 s (bands at 85 k-points) on 16 vCPUs (AMD EPYC).", "Together these used 60 vCPU-minutes."]}}